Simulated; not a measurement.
{"material": "amorphous B₅₁P₂₁Zr₁₈Li₁₀ oxide", "family": "silicate glasses and oxynitrides", "design": {"base": "B", "second": "Li", "second_percent": 10, "third": "P", "third_percent": 21, "fourth": "Zr", "fourth_percent": 18, "nitrogen": 0}, "nominal_atomic_percent": {"B": 18.89, "Li": 3.7, "O": 62.96, "P": 7.78, "Zr": 6.67}, "method": "The learned potential PET-MAD-S 1.6 cooled 6 melts of about 99 atoms (starting temperature 3000 to 3500 K) at 82 to 96 K/ps, with its pressure corrected to DFT's, to 45% of their starting temperature, and then to 300 K in a few ps. r²SCAN+rVV10 then relaxed each glass's atoms and volume at 0 K. Springs kept the hot anions from pairing. So fast a quench leaves more disorder than a real glass has, and the composition may really crystallise or unmix. VASP then calculated the cells in r²SCAN+rVV10 at one k-point, without spin. A cell counts as relaxed if no force is over 0.15 eV/Å. A learned potential proposes how the ions follow a strain or a field, and directions in which it slides are pinned. That can leave one cell's modulus a fifth too high. The moduli are Voigt's averages, an upper bound. Neighbours are counted within 1.32 times the cation's usual distance to its three nearest anions, and their means are over the cations. The mean bond length averages each kind of bond's median. The formation energy is from the elements' crystals and molecules, whose runs had their own cutoff and k-meshes, with no correction. The electrons' responses are plain r²SCAN's. The spectrum is of independent electrons on a finer mesh, with the empty bands raised by HSE06's shift. Tauc's line is fitted where α is 30,000 to 200,000 per cm, and no gap is given where it ends well below the cells' lowest transitions. The index is at 633 nm, from ε∞ in a finite field, with that spectrum's dispersion.", "check_against_measurements": {"summary": "Against measurements on dense films and bulk glasses of oxides and oxynitrides, this method's mean error, and its root-mean-square error in a change, were: density 1% low and 5% (45 cases); Young's modulus 18% low and 21% (29 cases); index 1% high and 3% (34 cases); dielectric constant κ 3% low and 37% (76 cases); Tauc gap 13% low and 23% (31 cases, and 1 with no value). Over amorphous materials of all sorts, they were 1% high and 2% for 50 bond lengths, and 1% high and 13% for 53 coordination numbers. No formation energy or thermal conductivity was compared.", "properties": {"density": {"bar": "met", "least_change_taken_as_resolved": "12%"}, "Young's modulus": {"bar": "missed, with an error in a change of 21% (23% among films), against a bar of 11% and 64% for predicting no change", "least_change_taken_as_resolved": "26%"}, "refractive index": {"bar": "missed, with an error in a change of 4.1% among films, against a bar of 3.5% and 19% for predicting no change", "least_change_taken_as_resolved": "7%"}, "dielectric constant κ": {"bar": "missed, with an error in a change of 37% (45% among films), against a bar of 15% and 90% for predicting no change", "least_change_taken_as_resolved": "57%"}, "Tauc gap": {"bar": "missed, with an error in a change of 23%, against a bar of 9% and 39% for predicting no change", "least_change_taken_as_resolved": "26%"}, "mean bond length": {"bar": "missed, with an error in a change of 2.7% among films, against a bar of 2% and 22% for predicting no change", "least_change_taken_as_resolved": "4%"}, "mean coordination number": {"bar": "missed, with an error in a change of 13% (15% among films), against a bar of 10% and 69% for predicting no change", "least_change_taken_as_resolved": "17%"}}}, "density_g_per_cm3": {"mean": 2.928, "standard_error": 0.071, "cells": 6}, "youngs_modulus_gpa": {"mean": 68.163, "standard_error": 6.672, "cells": 6}, "refractive_index": {"mean": 1.651, "standard_error": 0.018, "cells": 4}, "static_dielectric_constant": {"mean": 6.824, "standard_error": 0.36, "cells": 4}, "tauc_gap_ev": {"mean": 6.042, "standard_error": 0.063, "cells": 4}, "mean_coordination": {"mean": 3.986, "standard_error": 0.036, "cells": 6}, "mean_bond_length_angstrom": {"mean": 1.686, "standard_error": 0.007, "cells": 6}, "formation_energy_ev_per_atom": {"mean": -2.729, "standard_error": 0.007, "cells": 6}, "reuss_lower_bound_on_youngs_modulus_gpa": 58.975, "neighbours": {"B": {"O": {"number": 3.116, "median_distance_angstrom": 1.377}}, "Li": {"O": {"number": 4.273, "median_distance_angstrom": 1.999}}, "O": {"B": {"number": 0.933, "median_distance_angstrom": 1.377}, "Li": {"number": 0.251, "median_distance_angstrom": 1.999}, "P": {"number": 0.492, "median_distance_angstrom": 1.531}, "Zr": {"number": 0.668, "median_distance_angstrom": 2.113}}, "P": {"O": {"number": 4.0, "median_distance_angstrom": 1.531}}, "Zr": {"O": {"number": 6.25, "median_distance_angstrom": 2.113}}}, "spectrum": {"note": "Near and below the gap it includes the defect states that so fast a quench leaves.", "photon_energy_ev": [5.0, 5.5, 6.0, 6.5, 7.0, 7.5, 8.0, 8.5, 9.0], "epsilon_2": [0.0, 0.001, 0.034, 0.258, 0.993, 1.62, 1.609, 1.435, 1.544]}, "notes_on_the_results": {"remarks": ["HSE06's highest filled and lowest empty levels at Γ, which may be a defect's, lie 6.02, 5.99, 5.39, 5.88 eV apart in the cells. It puts the six levels on each side of the gap 1.25 eV further apart, on average, than r²SCAN does.", "Tauc's line is fitted to the cells' mean r²SCAN spectrum of independent electrons, raised by that much, where α is 30,000 to 200,000 cm⁻¹. α first reaches 10,000 cm⁻¹ at 6.25 eV and 100,000 cm⁻¹ at 6.75 eV.", "The cells' own indices are 1.624, 1.702, 1.650, 1.627, and those cells' mean density is 2.852 g/cm³."]}, "run_times": ["melt and quench on the learned potential PET-MAD-S 1.6 (with VASP's single points, to correct its pressure), 6 runs (97 to 101 atoms): 6,426 to 9,537 s each on 4 vCPUs (AMD EPYC).", "r²SCAN+rVV10 relaxation in VASP, 6 runs (97 to 101 atoms): 265 to 889 s each on 16 vCPUs (AMD EPYC, Intel Xeon).", "r²SCAN response to a field in VASP, 4 runs (97 to 101 atoms): 746 to 2,139 s each on 16 vCPUs (AMD EPYC, Intel Xeon).", "r²SCAN+rVV10 force constants in VASP, 4 runs (97 to 101 atoms): 485 to 593 s each on 16 vCPUs (AMD EPYC).", "r²SCAN+rVV10 elastic constants in VASP, 6 runs (97 to 101 atoms): 627 to 1,314 s each on 16 vCPUs (AMD EPYC).", "HSE06 levels in VASP, 4 runs (97 to 101 atoms): 131 to 209 s each on 16 vCPUs (AMD EPYC, Intel Xeon).", "r²SCAN optical spectrum in VASP, 4 runs (97 to 101 atoms): 459 to 888 s each on 16 vCPUs (AMD EPYC, Intel Xeon).", "r²SCAN response to a field in VASP (again, by damped steps, as the Born charges had missed their sum rule) (97 atoms): 983 s on 16 vCPUs (Intel Xeon)."]}